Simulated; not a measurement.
{"material": "amorphous Zn₇₂Al₂₈ oxide", "nominal_atomic_percent": {"Al": 13.08, "O": 53.27, "Zn": 33.64}, "how_its_cells_were_made": "The learned potential PET-MAD-S 1.6 cooled 6 melts of about 100 atoms (starting temperature 3000 to 3400 K) at 67 to 74 K/ps, with its pressure corrected to DFT's, to 45% of their starting temperature, and then to 300 K in a few ps. VASP, in r²SCAN+rVV10 without spin, then relaxed each glass's atoms and volume at 0 K. Springs kept the hot anions from pairing. So fast a quench leaves more disorder than a real glass has, and the composition may really crystallise or unmix.", "cell": "Number 2 of 6. One cell's values scatter about the glass's.", "atoms_in_the_cell": {"Al": 12, "O": 51, "Zn": 33}, "structure": {"method": "A learned potential's quench, last relaxed in r²SCAN+rVV10 by our DFT code.", "cubic_cell_side_angstrom": 10.677, "positions_angstrom": {"Al": [[5.64, 1.44, 3.52], [0.26, 7.49, 6.44], [3.1, 6.44, 6.23], [8.04, 10.43, 7.94], [0.28, 9.65, 8.86], [2.68, 4.7, 8.86], [1.04, 4.22, 3.44], [9.53, 1.15, 10.24], [6.25, 3.76, 1.88], [2.82, 0.46, 2.51], [1.15, 1.93, 8.39], [8.01, 7.63, 5.99]], "O": [[8.05, 9.26, 6.6], [9.64, 5.29, 0.43], [4.68, 4.3, 2.49], [10.44, 5.4, 3.76], [3.75, 9.21, 9.12], [0.21, 8.44, 10.05], [5.66, 9.59, 0.95], [5.44, 2.67, 4.81], [5.95, 3.52, 8.09], [6.7, 6.45, 6.45], [2.2, 3.38, 4.48], [2.54, 3.01, 8.31], [4.31, 0.27, 3.43], [8.49, 3.81, 5.65], [8.86, 3.99, 8.43], [8.1, 7.12, 4.28], [2.62, 9.89, 1.26], [1.58, 0.27, 8.97], [0.39, 1.91, 6.82], [3.72, 5.64, 7.73], [10.31, 0.29, 0.88], [0.01, 2.39, 9.67], [3.72, 8.11, 6.52], [2.52, 1.82, 1.4], [0.64, 7.56, 1.75], [5.78, 9.01, 4.69], [1.3, 5.45, 9.57], [0.03, 8.4, 4.91], [7.25, 0.87, 3.99], [8.11, 7.86, 0.9], [5.9, 6.88, 9.28], [1.42, 6.26, 6.21], [3.97, 5.89, 4.8], [1.38, 0.51, 3.53], [6.52, 4.48, 0.33], [4.65, 1.13, 9.92], [6.86, 9.9, 9.1], [5.92, 2.03, 1.91], [2.07, 4.99, 2.2], [10.51, 3.06, 2.82], [0.75, 8.87, 7.39], [2.49, 0.03, 5.94], [7.9, 1.74, 10.45], [5.31, 0.35, 6.68], [9.52, 10.65, 8.86], [3.78, 4.3, 10.22], [7.67, 4.08, 2.93], [3.61, 6.87, 0.75], [7.82, 1.28, 7.06], [9.35, 6.83, 6.8], [5.56, 7.13, 2.81]], "Zn": [[6.29, 0.76, 0.4], [1.74, 1.82, 5.41], [9.35, 4.3, 1.92], [3.94, 8.71, 0.39], [3.87, 6.12, 2.6], [5.09, 5.75, 0.01], [7.9, 2.61, 4.3], [6.83, 8.42, 10.32], [6.06, 2.2, 6.64], [1.07, 9.89, 4.92], [7.45, 7.25, 2.47], [8.64, 5.26, 4.38], [3.2, 3.61, 1.31], [7.41, 3.45, 9.62], [1.67, 6.25, 0.65], [5.53, 9.16, 2.79], [4.06, 3.95, 4.4], [2.85, 0.6, 10.46], [4.22, 9.96, 5.43], [2.58, 9.58, 7.56], [10.38, 4.36, 9.63], [5.76, 5.42, 7.83], [4.57, 7.72, 8.23], [5.12, 10.52, 8.52], [8.41, 5.2, 7.1], [9.28, 2.55, 7.03], [5.6, 7.02, 4.81], [0.69, 9.34, 1.05], [4.46, 2.81, 9.13], [9.79, 7.18, 0.31], [0.11, 7.22, 3.47], [0.4, 1.49, 2.08], [6.96, 10.42, 5.5]]}}, "density": {"method": "The volume that VASP's r²SCAN+rVV10 gave after the learned potential's quench.", "known_error": "It was 4% from the measured density (root mean square) in 45 oxide glasses and dense films.", "g_per_cm3": 4.5}, "thermal_conductivity": {"method": "Calculated by the harmonic theory of Allen and Feldman, in r²SCAN+rVV10 without spin, by our plane-wave PAW DFT code. That relaxed the cell's atoms again at its volume, to 0.003 eV/Å, and found its force constants by perturbation theory, at 500 eV and Γ. They were interpolated to 4×4×4 wavevectors, with the long-ranged forces of the Born charges. A mode's diffusivity sums its couplings to the others by the heat flux, and we gave that sum's delta function a Gaussian's standard deviation of 1.1 meV, which is four spacings of the lower half of the modes. The modes have Bose–Einstein statistics, and the structure is frozen at every temperature. Anharmonicity, the long free paths of sound waves, any electrons' heat and a film's interfaces are left out.", "known_error": "It usually reads low, and it failed its check on films. For about 55 bulk oxide glasses at room temperature, it gave a median 0.8 of the measured value, and 0.65 to 1.1 for eight in ten. About a quarter of those were measured as diffusivities, which we multiplied by our own heat capacities. For 19 oxide and nitride films the median was 0.8 too, but that range was 0.5 to 1.6, and it predicted the changes between one laboratory's films no better than assuming none. In–Zn and In–Ga–Zn oxides read 0.45 to 0.75, and no oxide of Hf or Zr could be checked. Other temperatures are nearly unchecked, and the cold values can be much lower still, as Si₃N₄'s was at 100 K.", "at_300_k_w_per_m_k": 0.701, "along_x_y_and_z_at_300_k_w_per_m_k": [0.673, 0.723, 0.706], "by_temperature_w_per_m_k": {"100 K": 0.418, "150 K": 0.534, "200 K": 0.611, "250 K": 0.664, "300 K": 0.701, "400 K": 0.747, "500 K": 0.773, "600 K": 0.788}}, "dielectric_response": {"method": "Perturbation theory in r²SCAN+rVV10 by our DFT code, on a shifted 2×2×2 mesh, with the ions' part from the harmonic modes at Γ. One soft mode can dominate that part in a cell.", "known_error": "These weren't themselves checked against measurements. In 356 oxide cells both constants were a median 2% above those of a method in VASP, whose static constant erred by about 25% against measured oxides. That one was 1.6 to 1.8 times too high for five of nine films with much La or Zr, and only 0.4 to 0.6 of the four highest measured constants, those of Nb₂O₅, SrTa₂O₆, LaLuO₃ and a bismuth borate.", "electronic_dielectric_constant": 3.44, "static_dielectric_constant": 11.9, "mean_born_charges_e": {"Al": 2.62, "O": -1.91, "Zn": 2.0}}, "run_times": ["r²SCAN+rVV10 relaxation, perturbation theory with a field and Allen–Feldman sums in our DFT code (96 atoms): 456 s on 16 vCPUs (AMD EPYC)."]}